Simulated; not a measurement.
{"formula": "Ti17O24N6", "space_group": "C2", "property": "electric field gradients and quadrupole couplings", "method": {"name": "r²SCAN+U (U = 1.4 eV on Ti)", "program": "dft", "known_error": "In our tests on 74 crystals, none a known magnet or with a U, 83 quadrupole couplings lay typically 10% from the measured ones, but small ones can be far off, and in four salts with nearly degenerate d orbitals Fe's Mössbauer splittings were mostly 1.6 to 3 times too large."}, "notes": ["The gradients are for atoms at rest. Vzz is the tensor's principal value of largest size. A coupling is the size of eQVzz/h, for the isotope's tabulated quadrupole moment Q (Stone, IAEA, INDC(NDS)-0833, 2021). A site's number counts its element's sites in the structure's order.", "The gradients are those of the magnetic state, whose order, uneven filling of the orbitals or slight distortion can give a site a gradient or an asymmetry that the structure's symmetry forbids. Where it makes a site's atoms differ, the largest is given. An NQR line leaves out the hyperfine field of that order, which would split it.", "The remaining notes are on the crystal's structure and ground state.", "r²SCAN+U can choose the wrong magnetic order, or give one to a crystal that really has none.", "A U can give moments to a compound with one d electron that really has none, as it does the metal SrVO₃, and VO₂, whose ions really pair."], "caution": "Some of these results are doubtful; see the notes after them.", "structure": {"cell": {"a": 11.384, "b": 9.628, "c": 10.673, "beta": 110.83}, "sites": [["Ti", "2a", 0, 0, 0], ["Ti", "4c", 0.0588, 0.3331, 0.1768], ["Ti", "4c", 0.061, 0.5606, 0.6829], ["Ti", "4c", 0.1023, 0.8312, 0.8084], ["Ti", "4c", 0.1055, 0.0512, 0.3275], ["Ti", "4c", 0.1635, 0.3877, 0.4999], ["Ti", "4c", 0.1694, 0.4958, 0.0019], ["Ti", "4c", 0.2201, 0.052, 0.6736], ["Ti", "4c", 0.2251, 0.8314, 0.1761], ["O", "4c", 0.0511, 0.1448, 0.1317], ["O", "4c", 0.0434, 0.7372, 0.6406], ["O", "4c", 0.0634, 0.8836, 0.1901], ["O", "4c", 0.0666, 0.0167, 0.6994], ["O", "4c", 0.1013, 0.5003, 0.3104], ["O", "4c", 0.1077, 0.3745, 0.8194], ["O", "4c", 0.12, 0.2407, 0.3678], ["O", "4c", 0.1249, 0.6449, 0.8698], ["O", "4c", 0.2044, 0.6454, 0.134], ["O", "4c", 0.2098, 0.2411, 0.6315], ["O", "4c", 0.2269, 0.5018, 0.6877], ["O", "4c", 0.2311, 0.3799, 0.1895], ["N", "2a", 0, 0.4168, 0], ["N", "2b", 0, 0.4633, 0.5], ["N", "4c", 0.1601, 0.9207, 0.9992], ["N", "4c", 0.1834, 0.9732, 0.5005]], "relaxed_in": "r²SCAN+U (U = 1.4 eV on Ti)", "starting_structure": "a calculated one from the Materials Project"}, "values": {"sites": {"Ti1": {"Vzz_1e21_V_per_m2": -4.07, "asymmetry": 0.13, "isotope": "49Ti", "quadrupole_coupling_size_MHz": 24.3, "highest_NQR_line_MHz": 5.19}, "Ti2": {"Vzz_1e21_V_per_m2": -1.36, "asymmetry": 0.62, "isotope": "49Ti", "quadrupole_coupling_size_MHz": 8.14, "highest_NQR_line_MHz": 1.67}, "Ti3": {"Vzz_1e21_V_per_m2": -2.88, "asymmetry": 0.79, "isotope": "49Ti", "quadrupole_coupling_size_MHz": 17.2, "highest_NQR_line_MHz": 3.44}, "Ti4": {"Vzz_1e21_V_per_m2": -2.0, "asymmetry": 0.33, "isotope": "49Ti", "quadrupole_coupling_size_MHz": 12.0, "highest_NQR_line_MHz": 2.54}, "Ti5": {"Vzz_1e21_V_per_m2": -2.32, "asymmetry": 0.68, "isotope": "49Ti", "quadrupole_coupling_size_MHz": 13.9, "highest_NQR_line_MHz": 2.82}, "Ti6": {"Vzz_1e21_V_per_m2": -3.87, "asymmetry": 0.13, "isotope": "49Ti", "quadrupole_coupling_size_MHz": 23.1, "highest_NQR_line_MHz": 4.95}, "Ti7": {"Vzz_1e21_V_per_m2": 6.82, "asymmetry": 0.1, "isotope": "49Ti", "quadrupole_coupling_size_MHz": 40.7, "highest_NQR_line_MHz": 8.72}, "Ti8": {"Vzz_1e21_V_per_m2": -2.84, "asymmetry": 0.87, "isotope": "49Ti", "quadrupole_coupling_size_MHz": 17.0, "highest_NQR_line_MHz": 3.34}, "Ti9": {"Vzz_1e21_V_per_m2": 1.45, "asymmetry": 0.28, "isotope": "49Ti", "quadrupole_coupling_size_MHz": 8.69, "highest_NQR_line_MHz": 1.85}, "O1": {"Vzz_1e21_V_per_m2": 2.21, "asymmetry": 0.28, "isotope": "17O", "quadrupole_coupling_size_MHz": 1.37, "highest_NQR_line_MHz": 0.405}, "O2": {"Vzz_1e21_V_per_m2": -0.85, "asymmetry": 0.6, "isotope": "17O", "quadrupole_coupling_size_MHz": 0.526, "highest_NQR_line_MHz": 0.149}, "O3": {"Vzz_1e21_V_per_m2": 1.35, "asymmetry": 0.97, "isotope": "17O", "quadrupole_coupling_size_MHz": 0.834, "highest_NQR_line_MHz": 0.222}, "O4": {"Vzz_1e21_V_per_m2": -2.68, "asymmetry": 0.8, "isotope": "17O", "quadrupole_coupling_size_MHz": 1.66, "highest_NQR_line_MHz": 0.454}, "O5": {"Vzz_1e21_V_per_m2": 1.46, "asymmetry": 0.81, "isotope": "17O", "quadrupole_coupling_size_MHz": 0.901, "highest_NQR_line_MHz": 0.246}, "O6": {"Vzz_1e21_V_per_m2": 1.16, "asymmetry": 0.7, "isotope": "17O", "quadrupole_coupling_size_MHz": 0.72, "highest_NQR_line_MHz": 0.2}, "O7": {"Vzz_1e21_V_per_m2": 2.14, "asymmetry": 0.39, "isotope": "17O", "quadrupole_coupling_size_MHz": 1.32, "highest_NQR_line_MHz": 0.386}, "O8": {"Vzz_1e21_V_per_m2": 1.39, "asymmetry": 0.33, "isotope": "17O", "quadrupole_coupling_size_MHz": 0.863, "highest_NQR_line_MHz": 0.254}, "O9": {"Vzz_1e21_V_per_m2": 1.68, "asymmetry": 0.23, "isotope": "17O", "quadrupole_coupling_size_MHz": 1.04, "highest_NQR_line_MHz": 0.309}, "O10": {"Vzz_1e21_V_per_m2": 2.14, "asymmetry": 0.34, "isotope": "17O", "quadrupole_coupling_size_MHz": 1.33, "highest_NQR_line_MHz": 0.389}, "O11": {"Vzz_1e21_V_per_m2": 1.43, "asymmetry": 0.79, "isotope": "17O", "quadrupole_coupling_size_MHz": 0.887, "highest_NQR_line_MHz": 0.243}, "O12": {"Vzz_1e21_V_per_m2": -1.41, "asymmetry": 0.55, "isotope": "17O", "quadrupole_coupling_size_MHz": 0.876, "highest_NQR_line_MHz": 0.25}, "N1": {"Vzz_1e21_V_per_m2": -1.32, "asymmetry": 0.31, "Vzz_axis": "at 25° to its shortest bond (to Ti)", "isotope": "14N", "quadrupole_coupling_size_MHz": 0.652, "highest_NQR_line_MHz": 0.539}, "N2": {"Vzz_1e21_V_per_m2": 0.77, "asymmetry": 0.83, "Vzz_axis": "along a", "isotope": "14N", "quadrupole_coupling_size_MHz": 0.379, "highest_NQR_line_MHz": 0.362}, "N3": {"Vzz_1e21_V_per_m2": -0.75, "asymmetry": 0.53, "Vzz_axis": "towards a neighbouring Ti", "isotope": "14N", "quadrupole_coupling_size_MHz": 0.371, "highest_NQR_line_MHz": 0.327}, "N4": {"Vzz_1e21_V_per_m2": 1.12, "asymmetry": 0.84, "Vzz_axis": "at 77° to its shortest bond (to Ti)", "isotope": "14N", "quadrupole_coupling_size_MHz": 0.552, "highest_NQR_line_MHz": 0.529}}}, "ground_state": {"method": "r²SCAN+U", "program": "dft", "energy_above_hull_meV_per_atom": 29, "magnetic_order": "antiferromagnetic"}, "notes_on_the_results": {"notes": ["By Löwdin's projections, N1's p orbital along the axis of Vzz holds 1.44 electrons, and the two across it 1.43 each on average; N2's p orbital along the axis of Vzz holds 1.39 electrons, and the two across it 1.47 each on average; N4's p orbital along the axis of Vzz holds 1.38 electrons, and the two across it 1.38 each on average. These counts move charge from anions to cations, so they compare only between sites with like neighbours, and to about 0.03 electron. In our tests an imbalance of under 0.2 electron followed the gradient poorly.", "Where the asymmetry is near 1, Vzz's sign and axis say little."]}, "run_times": {"this_property": ["r²SCAN+U single point with electric field gradients (94 atoms, 36 k-points, spin-polarised): 6.3 min on 16 vCPUs (AMD EPYC).", "r²SCAN+U single point (94 atoms, 36 k-points, spin-polarised): 7.9 min on 16 vCPUs (AMD EPYC).", "Together these used 3.8 vCPU-hours."]}}